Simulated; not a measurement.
{"property": "capture of carriers at a defect's level", "host": "4H-SiC", "formula": "SiC", "space_group": "P6_3mc", "defect": "Ni on a site of Si", "symbol": "Ni_Si", "level": "(0/-1)", "lies_on": "the hexagonal site of Si", "series": ["Capture at the levels of Ni_Si in 4H-SiC", "Capture at the (0/-1) level of Ni_Si in 4H-SiC, alone and with a neighbouring defect", "Capture at the (0/-1) level of defects on a site of Si in 4H-SiC", "Capture at the (0/-1) level of Ni on a group-IV site, in several hosts"], "method": "Every value is calculated by DFT, and not measured, in our plane-wave PAW DFT code. Each is under its method's name: the screened hybrid HSE06; DD-r²SCAN, which is r²SCAN with a share of 1/ε∞ = 0.151 of unscreened exact exchange; the middle-range hybrid HISS; or plain r²SCAN, whose gap is too narrow. The cell has 160 sites, on r²SCAN's lattice, with a shifted 2×2×2 k-mesh and smooth cutoffs centred on 390 eV (HSE06 and HISS) and 480 eV (DD-r²SCAN and r²SCAN). Each charge's start came from a search of many sites, shapes and spins in r²SCAN and HSE06. HSE06 relaxed those starts. To find two states that a downhill path joins, one charge's structure is then given the other charge and relaxed. Each method relaxed both states at those spins, and followed each along the line through the minima, with closed shells kept unpolarised. Lower electronic states were searched for at both minima's structures, and not at the other points. The points take a looser SCF tolerance than the default, which moved a test's energy by under 0.2 meV. Where the carrier leaves its orbital on the defect, the difference of the two curves is extended as a straight line. Levels have Kumagai and Oba's correction (Phys. Rev. B 89, 195205), and count from that method's own band edges. The ions beyond the cell are added, as a second vibration that a point charge displaces, to the relaxation energies, Huang–Rhys factors, light, barriers and cross-sections. Cross-sections follow Alkauskas, Yan and Van de Walle (Phys. Rev. B 90, 075202), on each method's anharmonic curves. All take HSE06's electron–phonon coupling with the bands within 26 meV of the edge, uncorrected for the cell's charge, and a point charge's Sommerfeld factor at HSE06's harmonic mean mass. That analysis is by our own code. There is no spin–orbit coupling, dispersion term, vibrational entropy or narrowing of the gap by vibrations.", "lab_check": {"result": "This kind missed most of the marks that were set before it was compared with measurements. Only its levels passed. The figures are HSE06's, mostly for Si, Ge and GaN, and no gate oxide or silicon nitride was checked.", "levels": "Passed in HSE06 and DD-r²SCAN, and missed in the other two. 55 of 57 were found, and missed by 0.13 eV on average (10% of the gap), and by up to 0.67. DD-r²SCAN's missed by 0.13, HISS's by 0.18 and r²SCAN's by 0.28. Differences within a host missed by 0.14 eV, which is 90% of their mean size, though those over 0.2 eV had the right sign in 93% of pairs. The only three in oxides (Ga₂O₃ and ZnO) were all about 0.4 eV too shallow (34 to 71% of their depth). HSE06's gaps of GaN and AlN are 8% too narrow, and the other hybrids' 5 to 16% too wide. Oxides' gaps may be further off.", "relaxation_energies": "Missed. 20 were too large by 0.17 eV on average (53% of the measured mean), as an offset and not a factor, and the other hybrids' were larger still. In GaN about 0.07 eV of that comes from how the measured ones are defined. Changes within a host were good to 28%, and those over 0.1 eV had the right sign in 96% of pairs. Ten phonon energies were 37% too low, largely as they leave out the ions beyond the cell.", "light": "Missed. All 16 energies were too low, by 0.45 eV on average (17%; DD-r²SCAN's missed by 12% and HISS's by 11%) and by up to 1.3 in ZnO, though changes over 0.2 eV within a host all had the right sign. Ten widths in GaN were within 11% on average, but their order was unreliable.", "cross_sections": "Missed badly. 30 of 44 got a value. The 16 that release under three times their relaxation energy were off by a median factor of 10, and by up to 10⁵. The other 14 were off by a median factor of about 6,000, and by up to 10¹⁰ or more, nearly all too low, as were all 7 at attractive centres.", "barriers": "Missed. The cross-sections' own had a value for only 11, which missed by 0.02 eV on average, or as much as their size. Of the 16 classical barriers on the curves, 8 were under 0.1 eV, and the rest were 0.12 to 2.3 eV. So a high barrier or a small cross-section here doesn't show that the real capture is slow."}, "known_error": "A random sample, of 69 levels of 25 defects, was repeated in HSE06 in a cell about twice as large, at one k-point. In gaps over 2 eV the levels moved by 0.3% of the gap on average, the relaxation energies by 1.5% of their mean and the barriers by 5% of theirs. In narrower gaps those were 1.3%, 7% and 27%, the last mostly in a few cases. Cross-sections typically moved under twofold, but at worst by over 10⁵ (in Ge). By the later, fuller set of those repeats, about one in nine distances between the minima, and one in seven Huang–Rhys factors, moved by 10% or more. Searching 26 crossings in all coordinates changed their barriers by about 20% of their mean, and lowered 5 by over 0.1 eV. In a small cell, VASP's HSE06 repeated 172 sums of the two relaxation energies to 0.3% of their mean in the wider gaps, and to 0.5% in the narrower. In one more it ended in another electronic state, and was 55% higher. A barrier that rests on an extended curve is rough. Searching 47 defects again, with three times the random moves, found a state that was over 0.1 eV lower at 5 of their 154 stable charges (3%), all in oxides.", "definitions": "Q is the mass-weighted distance along the straight line from the higher charge's minimum (x = 0) to the lower's (x = 1). A charge's relaxation energy is its energy at the other's structure above its own minimum. Its phonon energy is from the cell's curvature along Q about that minimum, and its Huang–Rhys factor counts the phonons in its relaxation. A barrier on the curves is the least classical energy at which the two states meet, with the carrier at its band's edge. Tunnelling or a crossing off the line can make a real activation energy far lower, and a repulsive centre's field adds to it. Marcus's is (released − λ)²/4λ, for the mean relaxation energy λ, where the two are within twofold. A capture is inverted if it releases more than the final charge's relaxation energy. Light's energies are vertical ones, between the level and that band's edge. They're given where they lie in the gap and both charges keep the carrier on the defect, and don't show that it glows. A width is at half height, for a Gaussian. It takes one vibration along the line for all those in the cell, and so is narrower than they would give wherever soft and stiff ones both take part. A cross-section is for direct capture by many phonons alone, into one final structure, and is the coefficient over √(3kT/m), with the density-of-states mass. It leaves out capture through excited or hydrogen-like states, other vibrations, Auger capture and light, so a real one can be far larger. The carrier is taken to be in its band, though many oxides trap holes by themselves. A host's atom between the sites, with an empty site beside it, has sometimes just swung aside by about 1 Å, with its bonds whole. A small v is a vacancy.", "band_gap_eV": {"HSE06": 3.14, "DD-r²SCAN": 3.5, "HISS": 3.68, "r²SCAN": 2.61}, "level_above_valence_band_eV": {"HSE06": 0.83, "DD-r²SCAN": 0.96, "HISS": 0.98, "r²SCAN": 0.76}, "distance_between_the_minima_u½Å": {"HSE06": 0.67, "DD-r²SCAN": 0.64, "HISS": 0.68, "r²SCAN": 0.65}, "longest_move_of_an_atom_Å": {"HSE06": 0.05, "DD-r²SCAN": 0.04, "HISS": 0.05, "r²SCAN": 0.05}, "part_of_each_relaxation_energy_from_ions_beyond_the_cell_eV": 0.09, "states": [{"charge": 0, "net_spin_μB": 2, "structure_in_HSE06": "One Ni lies on a 4-fold site of Si, with 4 C at 1.94 to 1.96 Å.", "relaxation_energy_eV": {"HSE06": 0.26, "DD-r²SCAN": 0.26, "HISS": 0.29, "r²SCAN": 0.24}, "phonon_energy_meV": {"HSE06": 57, "DD-r²SCAN": 59, "HISS": 60, "r²SCAN": 55}, "Huang_Rhys_factor": {"HSE06": 3.8, "DD-r²SCAN": 3.7, "HISS": 4.0, "r²SCAN": 3.4}}, {"charge": -1, "net_spin_μB": 3, "structure_in_HSE06": "One Ni lies on a 4-fold site of Si, with 4 C at 1.97 to 1.99 Å.", "relaxation_energy_eV": {"HSE06": 0.28, "DD-r²SCAN": 0.28, "HISS": 0.3, "r²SCAN": 0.27}, "phonon_energy_meV": {"HSE06": 61, "DD-r²SCAN": 63, "HISS": 62, "r²SCAN": 60}, "Huang_Rhys_factor": {"HSE06": 3.9, "DD-r²SCAN": 3.7, "HISS": 4.0, "r²SCAN": 3.7}}], "electron_capture": {"reaction": "Ni_Si(0) + e⁻ → Ni_Si(-1)", "centre": "neutral", "energy_released_eV": {"HSE06": 2.31, "DD-r²SCAN": 2.54, "HISS": 2.71, "r²SCAN": 1.85}, "barrier_on_the_curves_eV": {"HSE06": "over 2.5", "DD-r²SCAN": "over 2.5", "HISS": "over 2.5"}, "Marcus's_barrier_eV": {"HSE06": "over 2.5", "DD-r²SCAN": "over 2.5", "HISS": "over 2.5", "r²SCAN": "over 2.5"}, "emitted_light_eV": {"HSE06": 2.03, "DD-r²SCAN": 2.27, "HISS": 2.41, "r²SCAN": 1.58}, "its_width_at_0_K_eV": {"HSE06": 0.36, "DD-r²SCAN": 0.36, "HISS": 0.36, "r²SCAN": 0.35}, "absorbed_light_that_frees_the_carrier_eV": {"HSE06": 2.57, "DD-r²SCAN": 2.81, "HISS": 2.99, "r²SCAN": 2.08}, "doubts_on_the_cross_section": "In HSE06 the capture releases over three times its relaxation energy, where one vibration gives far too little, and other routes usually take over.", "direct_multiphonon_cross_section_at_300_K_cm²": {"HSE06": "under 1e-24", "DD-r²SCAN": "under 1e-24", "HISS": "under 1e-24", "r²SCAN": "under 1e-24"}, "in_HSE06": {"coupling_eV_per_u½Å": 0.011, "coupling_taken_at": "Ni_Si(-1)", "Sommerfeld_factor_at_300_K": 1.0}}, "hole_capture": {"reaction": "Ni_Si(-1) + h⁺ → Ni_Si(0)", "centre": "attractive", "energy_released_eV": {"HSE06": 0.83, "DD-r²SCAN": 0.96, "HISS": 0.98, "r²SCAN": 0.76}, "barrier_rests_on_an_extended_curve_in": "HSE06, DD-r²SCAN, HISS and r²SCAN", "Marcus's_barrier_eV": {"HSE06": 0.28, "DD-r²SCAN": 0.44, "HISS": 0.4, "r²SCAN": 0.26}, "emitted_light_eV": {"HSE06": 0.57, "DD-r²SCAN": 0.7, "HISS": 0.69, "r²SCAN": 0.52}, "its_width_at_0_K_eV": {"HSE06": 0.33, "DD-r²SCAN": 0.34, "HISS": 0.35, "r²SCAN": 0.31}, "absorbed_light_that_frees_the_carrier_eV": {"HSE06": 1.12, "DD-r²SCAN": 1.24, "HISS": 1.27, "r²SCAN": 1.03}, "doubts_on_the_cross_section": "In HSE06 the capture releases over three times its relaxation energy, where one vibration gives far too little, and other routes usually take over. An attractive centre often captures much faster through its hydrogen-like states.", "direct_multiphonon_cross_section_at_300_K_cm²": {"HSE06": 3.5e-15, "DD-r²SCAN": 6.8e-16, "HISS": 9.6e-16, "r²SCAN": 4.4e-15}, "its_range_among_the_hybrids_in_decades": 0.7, "in_HSE06": {"coupling_eV_per_u½Å": 0.087, "coupling_taken_at": "Ni_Si(0)", "Sommerfeld_factor_at_300_K": 13.0, "coefficient_at_300_K_cm³_per_s": 3.2e-08, "cross_section_cm²": {"150 K": 5.6e-15, "450 K": 3.5e-15}, "its_activation_energy_near_300_K_eV": -0.01}}, "agreement_between_methods": {"the_level_lies": {"in the gap's lower half": "HSE06, DD-r²SCAN, HISS and r²SCAN"}, "the_lower_barrier_on_the_curves_is": {"the hole's": "HSE06, DD-r²SCAN, HISS and r²SCAN"}, "the_electron's_capture_is": {"inverted": "HSE06, DD-r²SCAN, HISS and r²SCAN"}, "the_hole's_capture_is": {"inverted": "HSE06, DD-r²SCAN, HISS and r²SCAN"}, "range_of_λ_among_the_hybrids_as_percent_of_its_mean": 8}, "atoms_in_HSE06": {"orbital_that_takes_the_carrier": "By Löwdin's projections at x = 0.5 and one k-point, which can make like atoms differ, it has 38% on C4 (mostly p), 15% on Ni1 (mostly d) and 11% on C1 (mostly p), and 7% on the half of the atoms that is furthest from the defect.", "bonds_and_near_distances_that_change_most_Å_from_0_to_-1": ["C4–Si3 1.902 → 1.848", "Si1–C1 1.898 → 1.848", "Si4–C4 1.885 → 1.848", "Si5–C4 1.885 → 1.852", "C1–Ni1 1.942 → 1.973", "Si2–C2 1.878 → 1.848"], "columns": "atom | place at x = 0, in Å from the defect's middle | move to x = 1, in Å | moments at x = 0 and 1, in μB | Bader charges likewise", "nearest_atoms": ["Ni1 | 0.00 0.00 0.00 | -0.03 -0.01 -0.01 | 1.33 1.73 | 0.78 0.85", "C1 | -0.07 1.82 -0.68 | 0.04 0.03 0.01 | 0.10 0.17 | -2.38 -2.54", "C2 | 1.56 -0.95 -0.67 | 0.02 0.01 0.00 | 0.17 0.17 | -2.44 -2.53", "C3 | -0.03 -0.02 1.96 | 0.00 0.01 0.01 | 0.17 0.15 | -2.46 -2.54", "C4 | -1.61 -0.90 -0.67 | -0.03 -0.04 0.00 | -0.10 0.16 | -2.23 -2.54", "Si1 | 1.50 2.64 0.00 | 0.00 0.02 -0.01 | 0.01 0.03 | 2.83 2.85", "Si2 | 3.05 -0.01 0.00 | 0.00 0.00 -0.01 | 0.02 0.03 | 2.84 2.85", "Si3 | -1.54 -2.67 0.01 | -0.03 0.01 -0.02 | 0.00 0.03 | 2.84 2.85", "Si4 | -3.11 0.02 0.01 | 0.01 -0.04 -0.02 | 0.00 0.03 | 2.85 2.85", "Si5 | -1.55 -0.88 -2.55 | -0.02 -0.01 0.04 | 0.00 0.03 | 2.86 2.86"]}, "curves_in_HSE06": {"columns": "x | Q in u½Å | the cell's energy in eV above its own minimum, of Ni_Si(0) | of Ni_Si(-1). Brackets mark a point that the curve leaves out, as one charge's electrons are changing their state there or before it, and a dash one that wasn't obtained.", "points": ["-3.97 | -2.66 | 2.590 | 4.387", "-2.89 | -1.93 | 1.393 | 2.756", "-1.87 | -1.25 | 0.595 | 1.544", "-0.90 | -0.60 | 0.138 | 0.690", "0.00 | 0.00 | 0.000 | 0.196", "0.25 | 0.17 | 0.011 | 0.111", "0.50 | 0.34 | 0.043 | 0.050", "0.75 | 0.50 | 0.098 | 0.012", "1.00 | 0.67 | 0.173 | 0.000", "1.84 | 1.23 | (0.464) | 0.144", "2.71 | 1.81 | – | 0.608", "3.57 | 2.39 | – | 1.409", "4.45 | 2.99 | – | 2.611"]}, "host_crystal": {"primitive_cell_Å": ["3.0779 0.0000 0.0000", "-1.5390 2.6655 0.0000", "0.0000 0.0000 10.0772"], "supercell_matrix": [[0, 4, 0], [2, -1, -1], [-5, -2, 0]], "nearest_image_Å": 12.3, "means_over_directions_in_r²SCAN": {"optical_permittivity": 6.64, "static_permittivity": 10.0, "mean_longitudinal_optical_phonon_meV": 121}, "masses_of_one_band_and_valley_in_HSE06": {"electron": {"density_of_states": 0.35, "harmonic_mean": 0.34}, "hole": {"density_of_states": 1.6, "harmonic_mean": 0.68}}}, "run_times": ["HSE06 relaxation and search for lower electronic states in our DFT code, 3 runs (160 atoms): 24 to 52 s each on one H100.", "HSE06 in our DFT code: both charges' relaxations, the points of both curves, and the searches for lower electronic states (160 atoms): 271 s on one H100.", "HSE06 relaxation of the perfect supercell, and band edges in the primitive cell, in our DFT code (160 atoms): 12 s on one H200.", "HSE06 electron–phonon couplings with the band edges in our DFT code (160 atoms): 152 s on one H100.", "DD-r²SCAN in our DFT code: both charges' relaxations, the points of both curves, and the searches for lower electronic states (160 atoms): 363 s on one H100.", "DD-r²SCAN relaxation of the perfect supercell, and band edges in the primitive cell, in our DFT code (160 atoms): 13 s on one H200.", "HISS in our DFT code: both charges' relaxations, the points of both curves, and the searches for lower electronic states (160 atoms): 295 s on one H100.", "HISS relaxation of the perfect supercell, and band edges in the primitive cell, in our DFT code (160 atoms): 33 s on one H200.", "r²SCAN in our DFT code: both charges' relaxations, the points of both curves, and the searches for lower electronic states (160 atoms): 1,223 s on 32 vCPUs (AMD EPYC).", "r²SCAN relaxation of the perfect supercell, and band edges in the primitive cell, in our DFT code (160 atoms): 26 s on 32 vCPUs (AMD EPYC)."]}